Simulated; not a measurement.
{"formula": "La2O2(SeO4)", "space_group": "C2/c", "property": "lattice thermal conductivity", "of": {"temperature_K": 300}, "method": {"name": "the phonons' Boltzmann equation with three-phonon, four-phonon and isotope scattering, and wave-like tunnelling between branches, on forces from r²SCAN", "program": "The DFT code, phono3py 4.13 and FourPhonon 1.3, with our own scripts for the force constants", "known_error": "In our test of r²SCAN near 300 K on 44 crystals that are bonded in three dimensions, it lay typically 13% above single crystals' measured values and 50% above polycrystals', and one in ten was off by a factor of 2."}, "notes": ["The crystal is taken as perfectly ordered, and any mixing of its elements on one kind of site, as in a solid solution, would usually lower the conductivity, and greatly if their masses differ widely.", "The conductivity is a mean over directions, for the perfect lattice as it is at 0 K, whether or not that survives to this temperature.", "The force constants were fitted to the forces in 78 randomly displaced supercells, with Born charges found by perturbation theory with r²SCAN.", "The strongest bonds set the cubic forces' share, which says little of a loosely held atom.", "The carriers' medians are weighted by the heat that each mode carries, and that of the free path needn't be the product of the other two. These medians follow whichever modes still carry the heat, so more scattering can raise them.", "Branches are counted from the lowest at each wavevector.", "The phonons' mesh has 462 wavevectors, and a listed mode's share of the heat is that of all its equivalent wavevectors together. The modes nearest Γ also stand for the longer waves that the mesh misses, so their shares, and those of the lowest frequencies, depend on the mesh.", "Tunnelling between branches is in the conductivity, and is left out of the shares of the heat and of the medians.", "Wavevectors q are in the reciprocal axes of the conventional cell.", "The remaining notes are on the crystal's structure and ground state.", "The gap in r²SCAN is typically 20 to 30% too narrow, by our tests."], "values": {"conductivity_W_per_m_K": 3.7, "conductivity_by_axis_W_per_m_K": {"a": 2.7, "b": 4.2, "c": 4.5}, "principal_conductivities_W_per_m_K": [2.6, 4.2, 4.5], "isotopically_pure_conductivity_W_per_m_K": 3.7, "conductivity_in_100_nm_grains_W_per_m_K": 2.9, "conductivity_by_axis_within_one_100_nm_grain_W_per_m_K": {"a": 2.1, "b": 3.3, "c": 3.5}, "frequency_below_which_heat_is_carried_in_100_nm_grains_cm-1": {"50%": 76, "90%": 300}, "percent_of_heat_by_the_lowest_three_branches_in_100_nm_grains": 55, "lattice_thermal_diffusivity_mm2_per_s": 1.7, "isochoric_heat_capacity_MJ_per_m3_K": 2.25, "heat_carriers": {"median_free_path_nm": 17, "median_speed_km_per_s": 2.4, "median_lifetime_ps": 6.4, "percent_of_heat_capacity_that_carries_half_the_heat": 1.5}, "frequency_below_which_heat_is_carried_cm-1": {"50%": 61, "90%": 197}, "percent_of_heat_by_frequency_cm-1": {"0 to 50": 38, "50 to 100": 35, "100 to 150": 13, "150 to 200": 4, "200 to 250": 1, "250 to 300": 1, "300 to 350": 3, "over 350": 4}, "percent_of_heat_by_branch": {"1": 22, "2": 21, "3": 21, "4": 4, "5": 4, "6": 3, "7 to 54": 26}, "modes_that_carry_the_most_heat": [{"branch": 3, "at": "q = (0, 1/11, 0)", "equivalent_wavevectors": 2, "frequency_cm-1": 36, "speed_km_per_s": 5.0, "lifetime_ps": 29, "percent_of_heat": 2.8}, {"branch": 3, "at": "q = (0, 1/11, 1/7)", "equivalent_wavevectors": 4, "frequency_cm-1": 50, "speed_km_per_s": 5.3, "lifetime_ps": 13, "percent_of_heat": 2.3}, {"branch": 3, "at": "q = (0, 0, 1/7)", "equivalent_wavevectors": 2, "frequency_cm-1": 31, "speed_km_per_s": 5.2, "lifetime_ps": 29, "percent_of_heat": 2.3}, {"branch": 3, "at": "q = (1/3, 0, 0)", "equivalent_wavevectors": 2, "frequency_cm-1": 39, "speed_km_per_s": 4.8, "lifetime_ps": 22, "percent_of_heat": 2.1}, {"branch": 1, "at": "q = (0, 1/11, 1/7)", "equivalent_wavevectors": 4, "frequency_cm-1": 24, "speed_km_per_s": 2.6, "lifetime_ps": 46, "percent_of_heat": 1.9}, {"branch": 2, "at": "q = (0, 0, 1/7)", "equivalent_wavevectors": 2, "frequency_cm-1": 20, "speed_km_per_s": 3.3, "lifetime_ps": 54, "percent_of_heat": 1.8}, {"branch": 2, "at": "q = (0, 1/11, 0)", "equivalent_wavevectors": 2, "frequency_cm-1": 23, "speed_km_per_s": 3.3, "lifetime_ps": 39, "percent_of_heat": 1.6}, {"branch": 1, "at": "q = (0, 0, 1/7)", "equivalent_wavevectors": 2, "frequency_cm-1": 15, "speed_km_per_s": 3.0, "lifetime_ps": 48, "percent_of_heat": 1.3}], "heat_capacity_weighted_anharmonic_linewidth_percent_of_frequency": 2.1, "cubic_forces_at_classical_thermal_displacements_percent_of_harmonic": 16, "four_phonon_percent_of_heat_carrying_phonons_scattering": 7, "tunnelling_percent_of_conductivity": 9}, "structure": {"cell": {"a": 14.557, "b": 4.386, "c": 8.491, "beta": 107.18}, "sites": [["La", "8f", 0.1708, 0.0065, 0.0853], ["Se", "4e", 0, 0.4542, 0.25], ["O", "8f", 0.001, 0.2301, 0.4067], ["O", "8f", 0.0985, 0.3397, 0.7982], ["O", "8f", 0.2463, 0.4811, 0.6232]], "relaxed_in": "r²SCAN", "starting_structure": "a calculated one from the Open Quantum Materials Database"}, "ground_state": {"method": "r²SCAN", "program": "dft", "energy_above_hull_meV_per_atom": 0, "magnetic_order": "none"}, "notes_on_the_results": {"notes": ["The direction of the lowest principal value lies along the normal to b and c.", "The conductivity would be 9% higher without four-phonon scattering, and unchanged in the relaxation-time approximation.", "Our own correction for the longest sound waves, which phono3py's mesh samples poorly, gives 11% of the conductivity.", "The grains' walls are taken to scatter every phonon. The conductivity in grains includes 0.33 W/(m K) of tunnelling, which was calculated again with the walls' scattering added to the modes' widths. The values by axis within one grain include tunnelling.", "Tunnelling isn't calculated again for the mean values without four-phonon scattering and with one isotope of each element, but is held at 0.33 W/(m K).", "By the fitted force constants, the lowest optical mode at Γ is 85 cm⁻¹, with 71% of its kinetic energy on La, 18% on O and 11% on Se; and the lowest mode of the waves that double the cell, at the zone-boundary point q = (1, 0, 0), is 50 cm⁻¹, moving the atoms mostly along b, with 89% of its kinetic energy on La and 10% on O. A mode can be low because its atoms are heavy, so these shares needn't show which atom is held most loosely.", "A separate calculation of its harmonic spectrum, by frozen waves, found no imaginary mode at its own wavevectors."]}, "run_times": {"this_property": ["Drawing of randomly displaced supercells: 2 s on 4 vCPUs (AMD EPYC).", "r²SCAN single point, 68 runs: from 8 s (72 atoms, 4 k-points) to 24 s (90 atoms, 2×2×2 k-mesh) on 16 vCPUs (AMD EPYC), summing to 15 min.", "r²SCAN single point, 14 runs: from 21 s (54 atoms, 6 k-points) to 29 s (90 atoms, 2 k-points) on 4 vCPUs (AMD EPYC), summing to 5.7 min.", "r²SCAN DFPT permittivity and Born charges with their ground state (18 atoms, 36 k-points, further k-points of its own for the field's response): 15 s on 16 vCPUs (AMD EPYC).", "phono3py and FourPhonon, phonon Boltzmann transport with three-phonon scattering and randomly sampled four-phonon processes, after a fit of force constants to given forces (18 atoms, 462 three-phonon q-points): 5.5 min on 16 vCPUs (AMD EPYC).", "Together these used 5.8 vCPU-hours."]}}